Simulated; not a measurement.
{"material": "amorphous In₄₇Zn₃₀Al₁₂Sn₁₁ oxide", "family": "amorphous oxide semiconductors", "design": {"base": "In", "second": "Al", "second_percent": 12, "third": "Sn", "third_percent": 11, "fourth": "Zn", "fourth_percent": 30}, "nominal_atomic_percent": {"Al": 4.99, "In": 19.54, "O": 58.42, "Sn": 4.57, "Zn": 12.47}, "method": "One cell of this glass, which learned potentials quenched from the melt and DFT then relaxed. One cell's values scatter about the glass's. Springs kept the hot anions from pairing. So fast a quench leaves more disorder than a real glass has, and the composition may really crystallise or unmix. VASP then calculated the cells in r²SCAN+rVV10 at one k-point, without spin. A cell counts as relaxed if no force is over 0.15 eV/Å. A learned potential proposes how the ions follow a strain or a field, and directions in which it slides are pinned. That can leave one cell's modulus a fifth too high. The moduli are Voigt's averages, an upper bound. Neighbours are counted within 1.32 times the cation's usual distance to its three nearest anions, and their means are over the cations. The mean bond length averages each kind of bond's median. The formation energy is from the elements' crystals and molecules, whose runs had their own cutoff and k-meshes, with no correction. The electrons' responses are plain r²SCAN's. ε∞ is from our DFT code, by perturbation theory on a 3×3×3 mesh, with the cells as VASP had relaxed them. The ions' part of κ is VASP's, with Born charges from a finite field at one k-point. The spectrum is VASP's, of independent electrons on a 3×3×3 mesh, with the empty bands raised by HSE06's shift. Tauc's line is fitted where α is 30,000 to 200,000 per cm, and no gap is given where it ends well below the cells' lowest transitions. The index is at 633 nm, from our DFT code's ε∞, with that spectrum's dispersion.", "check_against_measurements": {"summary": "Against measurements on dense films and bulk glasses of oxides and oxynitrides, this method's mean error, and its root-mean-square error in a change, were: density 1% low and 5% (45 cases); Young's modulus 18% low and 21% (29 cases); index 1% high and 3% (34 cases); dielectric constant κ 3% low and 37% (76 cases); Tauc gap 13% low and 23% (31 cases, and 1 with no value). Over amorphous materials of all sorts, they were 1% high and 2% for 50 bond lengths, and 1% high and 13% for 53 coordination numbers. No formation energy or thermal conductivity was compared. Those cases had ε∞ from VASP's finite field at one k-point, so the index and κ with our DFT code's ε∞ haven't been compared with measurements.", "properties": {"density": {"bar": "met", "least_change_taken_as_resolved": "12%"}, "Young's modulus": {"bar": "missed, with an error in a change of 21% (23% among films), against a bar of 11% and 64% for predicting no change", "least_change_taken_as_resolved": "26%"}, "refractive index": {"bar": "missed, with an error in a change of 4.1% among films, against a bar of 3.5% and 19% for predicting no change", "least_change_taken_as_resolved": "7%"}, "dielectric constant κ": {"bar": "missed, with an error in a change of 37% (45% among films), against a bar of 15% and 90% for predicting no change", "least_change_taken_as_resolved": "57%"}, "mean bond length": {"bar": "missed, with an error in a change of 2.7% among films, against a bar of 2% and 22% for predicting no change", "least_change_taken_as_resolved": "4%"}, "mean coordination number": {"bar": "missed, with an error in a change of 13% (15% among films), against a bar of 10% and 69% for predicting no change", "least_change_taken_as_resolved": "17%"}}}, "atoms_in_the_cell": {"Al": 5, "In": 19, "O": 56, "Sn": 4, "Zn": 12}, "density_g_per_cm3": 6.029, "youngs_modulus_gpa": 99.07, "mean_coordination": 5.025, "mean_bond_length_angstrom": 2.06, "formation_energy_ev_per_atom": -1.875, "static_dielectric_constant": 15.263, "refractive_index": 2.115, "bulk_modulus_gpa": 92.369, "shear_modulus_gpa": 37.491, "electronic_dielectric_constant": 4.207, "hse06_gap_between_levels_at_gamma_ev": 2.325, "failures": [], "structure_from_the_learned_potential": {"cubic_cell_side_angstrom": 10.754, "positions_angstrom": {"Al": [[0.278, 4.506, 3.346], [2.86, 3.98, 4.211], [2.111, 4.405, 0.749], [1.952, 10.72, 6.648], [1.738, 8.074, 7.689]], "In": [[3.462, 1.771, 0.916], [7.957, 7.318, 10.405], [10.503, 5.077, 8.793], [0.295, 2.704, 6.543], [8.063, 1.16, 6.76], [10.385, 10.226, 4.516], [1.199, 9.985, 1.511], [5.511, 8.486, 1.608], [7.32, 6.923, 7.122], [10.187, 2.433, 0.407], [8.156, 4.183, 5.521], [8.677, 10.392, 1.598], [7.471, 4.136, 9.002], [4.904, 9.706, 6.577], [2.704, 2.821, 8.89], [10.726, 6.211, 5.557], [5.682, 1.895, 3.666], [5.082, 5.204, 0.761], [0.247, 0.11, 8.991]], "O": [[3.74, 2.437, 4.162], [1.221, 9.334, 3.585], [1.509, 2.715, 0.095], [9.332, 5.105, 4.023], [10.123, 0.685, 2.861], [7.2, 3.161, 7.16], [8.681, 6.444, 1.363], [1.75, 1.186, 7.918], [2.255, 0.811, 2.192], [4.277, 3.164, 7.607], [8.295, 1.711, 1.231], [5.86, 5.72, 2.624], [2.078, 4.291, 2.557], [1.319, 3.969, 7.924], [6.013, 0.675, 6.423], [3.829, 1.052, 9.728], [3.966, 5.147, 4.977], [0.632, 6.308, 3.468], [3.689, 3.779, 0.108], [3.02, 7.454, 8.981], [1.164, 3.926, 4.855], [1.013, 0.908, 5.412], [10.148, 3.393, 2.294], [8.705, 10.097, 5.794], [0.82, 5.319, 10.672], [6.832, 1.205, 9.271], [6.289, 8.314, 3.497], [5.82, 7.047, 0.012], [8.464, 6.001, 8.844], [7.224, 3.391, 3.585], [9.146, 8.955, 3.104], [5.337, 1.584, 1.661], [8.074, 8.659, 8.599], [9.863, 4.659, 6.734], [6.61, 3.989, 0.089], [6.606, 5.573, 5.531], [1.711, 7.337, 6.09], [1.627, 9.538, 10.067], [9.382, 3.512, 9.637], [5.313, 9.206, 8.748], [3.028, 6.165, 0.867], [9.085, 7.387, 6.081], [7.335, 0.577, 3.587], [7.289, 9.293, 0.516], [10.334, 0.197, 0.217], [2.978, 9.547, 7.647], [5.561, 7.843, 6.105], [9.199, 2.294, 5.235], [3.731, 7.631, 3.466], [3.875, 9.369, 0.793], [0.474, 7.199, 8.686], [3.237, 10.29, 5.351], [0.807, 7.928, 1.295], [0.575, 9.524, 7.251], [9.806, 1.32, 7.818], [5.834, 5.717, 8.152]], "Sn": [[3.588, 9.819, 9.624], [8.789, 2.135, 3.227], [5.289, 6.663, 4.35], [1.603, 7.163, 10.401]], "Zn": [[2.504, 8.48, 4.71], [4.941, 4.689, 6.686], [5.555, 1.876, 7.986], [7.8, 5.259, 2.623], [7.578, 9.429, 4.309], [9.465, 8.877, 7.232], [6.983, 10.076, 9.398], [2.495, 0.872, 4.054], [6.617, 2.042, 0.297], [2.255, 6.825, 2.559], [9.988, 7.326, 2.468], [4.924, 7.159, 8.99]]}}, "structure_relaxed_by_dft": {"cubic_cell_side_angstrom": 10.719, "positions_angstrom": {"Al": [[0.29, 4.478, 3.323], [2.857, 3.974, 4.191], [2.084, 4.388, 0.742], [1.959, 10.697, 6.625], [1.74, 8.049, 7.659]], "In": [[3.456, 1.774, 0.926], [7.924, 7.304, 10.379], [10.445, 5.08, 8.76], [0.3, 2.707, 6.52], [8.037, 1.163, 6.761], [10.356, 10.177, 4.535], [1.131, 9.981, 1.527], [5.462, 8.453, 1.624], [7.296, 6.907, 7.102], [10.127, 2.418, 0.387], [8.128, 4.164, 5.49], [8.605, 10.344, 1.631], [7.42, 4.13, 8.968], [4.905, 9.692, 6.557], [2.694, 2.834, 8.868], [10.708, 6.186, 5.533], [5.679, 1.829, 3.713], [5.051, 5.191, 0.752], [0.249, 0.119, 8.964]], "O": [[3.747, 2.439, 4.161], [1.22, 9.289, 3.584], [1.485, 2.696, 0.084], [9.309, 5.078, 3.99], [10.116, 0.653, 2.855], [7.164, 3.153, 7.126], [8.66, 6.386, 1.335], [1.765, 1.189, 7.903], [2.246, 0.807, 2.183], [4.243, 3.151, 7.556], [8.263, 1.7, 1.231], [5.836, 5.658, 2.616], [2.074, 4.241, 2.54], [1.311, 3.983, 7.9], [5.989, 0.711, 6.323], [3.861, 1.072, 9.696], [3.943, 5.157, 4.956], [0.644, 6.278, 3.449], [3.661, 3.774, 0.084], [2.997, 7.414, 8.941], [1.165, 3.919, 4.844], [1.013, 0.915, 5.397], [10.123, 3.363, 2.282], [8.671, 10.064, 5.81], [0.804, 5.308, 10.63], [6.83, 1.213, 9.209], [6.317, 8.242, 3.473], [5.793, 7.027, 0.018], [8.422, 5.991, 8.81], [7.195, 3.346, 3.594], [9.128, 8.909, 3.117], [5.318, 1.577, 1.695], [8.058, 8.635, 8.582], [9.821, 4.649, 6.707], [6.568, 3.961, 0.09], [6.59, 5.556, 5.513], [1.72, 7.311, 6.06], [1.626, 9.529, 10.034], [9.326, 3.521, 9.608], [5.303, 9.188, 8.709], [3.003, 6.154, 0.871], [9.058, 7.363, 6.044], [7.339, 0.525, 3.552], [7.239, 9.263, 0.524], [10.26, 0.17, 0.212], [2.978, 9.516, 7.618], [5.562, 7.833, 6.077], [9.18, 2.27, 5.224], [3.755, 7.638, 3.423], [3.853, 9.347, 0.788], [0.451, 7.203, 8.656], [3.248, 10.284, 5.331], [0.774, 7.922, 1.284], [0.584, 9.502, 7.211], [9.786, 1.334, 7.799], [5.806, 5.69, 8.128]], "Sn": [[3.583, 9.814, 9.593], [8.778, 2.112, 3.22], [5.289, 6.634, 4.327], [1.592, 7.153, 10.371]], "Zn": [[2.537, 8.471, 4.698], [4.932, 4.67, 6.647], [5.525, 1.874, 7.946], [7.772, 5.198, 2.591], [7.571, 9.341, 4.345], [9.458, 8.829, 7.228], [6.967, 10.051, 9.387], [2.481, 0.897, 4.041], [6.583, 2.018, 0.305], [2.236, 6.869, 2.55], [9.934, 7.277, 2.472], [4.903, 7.145, 8.956]]}}, "run_times": ["r²SCAN response to a field in our DFT code, 4 runs (96 to 99 atoms): 25 to 28 s each on one H100."]}